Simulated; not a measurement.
{"formula": "BaAl2Te4", "space_group": "P4/nbm", "property": "point defect", "of": {"defect": "Mg on Al's site", "site": ["Al", "2d", 0.75, 0.25, 0.5]}, "method": {"name": "r²SCAN+rVV10 supercell at one k-point, searched from several starting structures in PBEsol, corrected for its size, and set against HSE06's band edges", "program": "VASP 6.6.1, with our DFT code for the band edges and the permittivity, and pydefect 0.10.1 for the correction", "known_error": "Twenty-four acceptors' levels were 0.26 eV from measured ones on average, and mostly too deep, and localised holes were up to 0.8 eV too deep; formation energies were 0.5 eV off for Schottky and Frenkel pairs, nearly all in halides, and a like calculation of neutral oxygen vacancies was 0.8 eV off."}, "notes": ["Only the nearest neighbours are listed, so longer bonds may be left out.", "The remaining notes are on the crystal's structure and ground state.", "The gap in r²SCAN+rVV10 is typically 20 to 30% too narrow, by our tests.", "With spin–orbit coupling a gap in r²SCAN+rVV10 is usually too narrow, so it needn't be nearer the real one than the gap without."], "caution": "Some of these results are doubtful; see the notes after them.", "values": {"host_band_gap_eV": 2.25, "stable_charges": [0, -1], "further_charges_may_be_stable": true, "transition_levels": [{"charges": "0/-1", "above_valence_band_eV": 0.38, "below_conduction_band_eV": 1.87}], "formation_energy_with_fermi_level_at_valence_band_top_eV": {"0": 1.02, "-1": 1.4}, "formation_energy_with_fermi_level_in_mid_gap_eV": 0.27, "growth_for_these_energies": {"favours_the_defect": "most", "chemical_potentials_from_elements_at_0_K_eV": {"Mg": -1.97, "Al": -1.46}, "in_equilibrium_with": ["solid MgTe from the Materials Project", "solid MgTe₂ from the Materials Project", "solid Ba₂MgTe₃ from Alexandria"]}, "unpaired_electrons": {"0": 1, "-1": 0}}, "structure": {"origin_choice": 2, "cell": {"a": 8.551, "c": 6.709}, "sites": [["Ba", "2a", 0.25, 0.25, 0], ["Al", "2c", 0.75, 0.25, 0], ["Al", "2d", 0.75, 0.25, 0.5], ["Te", "8m", 0.0821, 0.9179, 0.2513]], "relaxed_in": "r²SCAN+rVV10", "starting_structure": "a measured one from the Crystallography Open Database"}, "ground_state": {"method": "r²SCAN+rVV10", "program": "our DFT code", "energy_above_hull_meV_per_atom": 0, "magnetic_order": "none"}, "notes_on_the_results": {"notes": ["Charges from +1 to −1 were calculated, in a supercell of 56 atoms whose images lie 13.4 Å apart. There, at one mean-value k-point, away from Γ, VASP relaxed nine defect structures with PBEsol, and then, with r²SCAN+rVV10, the best at each charge that the defect held. A relaxation stops, often at its first step in the second functional, once it is predicted to gain under 4 meV more in the first or 8 meV in the second, and that gain is counted. One that runs out of steps may have up to 50 meV left. The size correction (after Kumagai and Oba) uses a static permittivity of 8.7 to 10.6 by axis. Of two sites it is on the one that is lowest at a charge of −1, by 0.17 eV in PBEsol. Its other charges were started only there, and on another site its levels may differ.", "Aligned by the mean electrostatic potential, HSE06's valence-band top lies 0.23 eV below r²SCAN+rVV10's, and its conduction-band bottom 0.10 eV above r²SCAN+rVV10's, whose gap is 1.93 eV with the supercell's settings. These values leave out spin–orbit coupling, which narrows the ground state's gap by 0.24 eV. Unless it is said below, a deep level stays put while those edges move, so its depth changes by that edge's shift.", "At the level (0/−1) the hole is localised on a pair of Te that were 4.21 Å apart, though it is at the point of spreading. Its energy is taken from the orbital that it empties, in the distorted cell with that orbital filled, since r²SCAN would spread it out, and moves with the valence-band top from r²SCAN to HSE06. In our tests holes that spread this far over their neighbours came out 0.2 to 0.3 eV too deep in a cell of the usual size. It isn't known whether the defect can turn positive, since no starting structure put a second hole into the first one's distortion.", "At a charge of −1, it has 4 Te at 2.76 Å and 2 Al at 3.34 Å, where Al had 4 Te at 2.63 Å and 2 Al at 3.35 Å. At a charge of 0 the defect has the localised hole. It is shared by two Te, which close from 4.21 to 4.00 Å and hold 29% and 20% of its orbital.", "The following capture's numbers are only for information, and aren't settled, since the carrier is loosely trapped, and in GaN such a one's emission came out 0.8 eV too low. At a charge of 0 the defect can capture an electron from the conduction-band bottom, which frees 1.87 eV. The atoms then move, by 3.4 amu^½ Å in mass-weighted distance, and give 0.28 eV to phonons, so the emission peaks at 1.60 eV. Of that relaxation, 0.09 eV is the correction for the cell's size, mostly for the ions' polarisation beyond it. The motion and its forces are only those within the cell. By the forces that set off that motion, the phonons' mean energy is 24 meV, and so the Huang–Rhys factor is 11. That makes the band 0.19 eV wide at half its height in the cold, and 0.29 eV at 300 K. The two states' parabolas cross 2.3 eV up, which is the classical barrier to capture without light. Any error in HSE06's gap passes into these energies.", "With the Fermi level less than 0.85 eV below the conduction-band bottom its energy is below zero, so it would form until it had pushed the Fermi level back."]}, "run_times": {"this_property": ["Our DFT code, r²SCAN single point, 2 runs (14 atoms): 11 s (24 k-points) and 13 s (72 k-points) on 4 vCPUs (AMD EPYC).", "Our DFT code, r²SCAN single point with band energies (14 atoms, 24 k-points, bands at 34 k-points): 9 s on 16 vCPUs (AMD EPYC).", "Our DFT code, r²SCAN single point with band energies, 2 runs (14 atoms): 11 s (54 k-points, bands at 4 k-points) and 12 s (24 k-points, bands at 11 k-points) on 4 vCPUs (AMD EPYC).", "Our DFT code, HSE06 single point with band energies (14 atoms, 36 k-points, bands at 1 k-point): 1.8 min on 16 vCPUs (Intel Xeon).", "Our DFT code, r²SCAN DFPT Γ-point phonons, permittivity and Born charges with their ground state (14 atoms, 36 k-points, further k-points of its own for the field's response): 14 min on 4 vCPUs (AMD EPYC 7R32).", "pydefect, finite-size charge corrections, 11 runs: 2 to 3 s each on 4 vCPUs (Intel Xeon), summing to 23 s.", "Its runs, timed or not, include those on the perfect crystal, and any on an element, but not those behind its hull of competing phases."]}}